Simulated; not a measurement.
{"series": "Scattering at Pd2Si(0001), ending in Pd and Si that lies 1.75 Å above the next layer, of Pd and Si (cut 1), with roughness on the atoms' scale", "what_changes": "the roughness", "about": "These values are gathered from the members' own records, and the series may have further members that aren't given here. A pair of members is compared in the methods that have both. The methods disagree on it if two put it in opposite orders, each by more than any stated margin, and it's otherwise too close to tell if one is within that margin. Signs are counted likewise. A percentage is null where the mean size is within the margin. Agreement between methods doesn't show that they're right.", "quantities": [{"quantity": "drift_lost", "methods_and_checks": ["Plane-wave PAW DFT in the DFT code gave the probabilities with which the face reflects each Bloch state at the Fermi level of a half-infinite crystal into each other one. Boltzmann's equation then gave what that costs a current along the face, with the crystal's own band velocities and one mean free path for all states. Nothing is fitted. Structures were relaxed in r²SCAN (with rVV10 under a sheet), in cells about 1 nm wide, but for steps and ordered layers. A learned potential first relaxed any defects and roughness, and annealed or melted any cover that was laid at random, which may have ordered. All methods share those structures. Faces and their endings were chosen by their geometry, and not by their energies. drift_lost is 0 for a face that keeps every electron's velocity along it, and 1 for a diffuse one, and it passes 1 where electrons are turned back. One minus it is the specularity that gives a thick film the same resistivity under Fuchs' boundary condition on this crystal's own Fermi surface. That isn't the one that the free-electron formula would fit, nor the share that keeps its wavevector. The added resistivity times the thickness is for one such face on a film that is much thicker than the mean free path, and doesn't depend on that path. Both are means over the current's directions in the face, unless one is named. A point defect's cross-section is the rise in drift_lost over the flat bare face's, times the area for each defect. The atoms are frozen. Left out are roughness on scales beyond the cell, any conduction by surface states or by a covering layer itself, collisions while an electron lingers at the face, and a thin film's own quantised bands. This method missed its lab check. The main method differed from 14 measured rises in resistivity of thin single-crystal films, of 6 elemental metals, by a factor of 1.8 on average (all too low), with a guessed roughness or cover and the other face diffuse. In the one magnet it was over fourfold too low. It differed from 12 measured effects of covering or roughening a face by a factor of 2.0 on average, and on differences between one metal's covers did hardly better than predicting none. Nearly all of those measurements are from one laboratory. No compound has a firm check. Earlier calculations of scattering at faces missed too. For adsorbates in eight small cells, a cutoff of 570 eV, a thicker slab and a denser self-consistent mesh each moved drift_lost by at most 1.5%, four times the summed k-points by at most 3% (but one bare face's by 7%), and a deeper and finer relaxation by at most 6%. Cells 1.5 times as wide moved it by at most 3% for four rough faces and by +13% for an oxidised one, and raised four lone adsorbates' cross-sections by 0 to 23%. A smearing of 0.2 eV can itself change a face's reflections. Quantum wave packets, in tight-binding models fitted to DFT, were run on wide unrelaxed films 4 to 10 nm thick, with a lifetime of 15 fs. Their rise over the bulk's resistivity was the following multiple of this model's for the same finite film: 1.07 to 1.4 for rough Cu(111) and Cu(100), 1.4 to 1.6 for rough Rh(111), 1.6 to 2.4 for rough Mo(100), 0.8 to 0.9 for flat Cu(111), 1.2 to 1.3 for flat Rh(111), and 1.6 to 1.9 for flat Mo(100). On flat Cu(100) they gave a rise of 2 to 4%, where this model gives under 0.5%."], "members": [{"member": "flat and bare", "r²SCAN": 0.061, "PBEsol": 0.061, "LAK": 0.058}, {"member": "half of a further layer, on random sites", "note": "A whole layer of the conductor is 3.5 Å thick. Its two samples' drift_lost differs by 0.12.", "r²SCAN": 0.713, "PBEsol": 0.715, "LAK": 0.709}, {"member": "half of a further layer, as a strip between two straight steps", "note": "A whole layer of the conductor is 3.5 Å thick. Its steps are about 11.2 Å apart.", "r²SCAN": 0.583, "PBEsol": 0.573, "LAK": 0.576}], "agreement": {"margin": 0.02, "all methods": {"on_each_member's_sign": {"agree": 3, "disagree": 0}, "on_each_pair's_order": {"agree": 3, "disagree": 0}}, "PBEsol against r²SCAN": {"on_each_member's_sign": {"agree": 3, "disagree": 0}, "on_each_pair's_order": {"agree": 3, "disagree": 0}, "mean_difference": -0.00267, "mean_absolute_difference_as_percent_of_the_mean_size": 0.9, "mean_absolute_difference_in_changes_between_members_as_percent_of_their_mean_size": 1.8}, "LAK against r²SCAN": {"on_each_member's_sign": {"agree": 3, "disagree": 0}, "on_each_pair's_order": {"agree": 3, "disagree": 0}, "mean_difference": -0.00467, "mean_absolute_difference_as_percent_of_the_mean_size": 1.0, "mean_absolute_difference_in_changes_between_members_as_percent_of_their_mean_size": 0.6}}}]}